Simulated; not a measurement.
{"formula": "YGa", "space_group": "Cmcm", "property": "magnetic ground state among collinear orders", "method": {"name": "r²SCAN", "program": "dft", "known_error": "On metals with no moment on V to Ni or in an f shell in our tests, it told rightly whether a magnet has a net moment or is an antiferromagnet in 4 of 7, gave moments to 7 of 18 that have no magnetic order, and made weak magnets' moments several times too large."}, "notes": ["The moments are spins alone, and a site's is that within a sphere whose radius is about 0.4 of its atom's shortest bond.", "The polarisation is averaged over about 0.1 eV."], "caution": "Some of these results are doubtful; see the notes after them.", "values": {"magnetic_order": "ferromagnetic", "kind_of_order_is_decided_in_this_method": true, "net_moment_μB_per_formula_unit": 0.26, "magnetisation_T": 0.063, "site_moments_μB": {"Y": 0.1}, "spin_polarisation_at_fermi_level_percent": 42, "list_of_orders": [{"order": "parallel spins", "energy_meV_per_magnetic_atom": 0}, {"order": "no moments", "energy_meV_per_magnetic_atom": 11.0}]}, "structure": {"cell": {"a": 4.32, "b": 10.872, "c": 4.07}, "sites": [["Y", "4c", 0, 0.1394, 0.25], ["Ga", "4c", 0, 0.4261, 0.25]], "relaxed_in": "r²SCAN", "starting_structure": "a measured one from the Crystallography Open Database"}, "ground_state": {"method": "r²SCAN", "program": "dft", "energy_above_hull_meV_per_atom": 0}, "notes_on_the_results": {"notes": ["By their coarse meshes of k-points, the list's energies can be several meV off.", "DFT often gives a metal weak moments that the real one lacks, so this one's may not be real.", "This is the lowest state found from seven collinear starts. The list's distances and energies, per Y, are from rougher runs with fewer k-points, on the structure relaxed from parallel spins. With the two compared states relaxed and with the full k-points, the best other state lies 11.2 meV per Y higher."]}}